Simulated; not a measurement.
{"formula": "ScRh3Si7", "space_group": "R-3c", "property": "surface energy and work function", "of": {"face": "(1 1 -2 3)", "terminations": ["Sc, with Si at 0.29 Å beneath it as cut", "Si, with Si at 0.11 Å and 2 Si at 0.36 Å beneath it as cut"]}, "method": {"name": "r²SCAN on a slab", "program": "dft", "known_error": "In our r²SCAN tests, work functions were 0.2 eV too low on average and up to 0.7 (37 faces of 16 crystals), and five elements' mean surface energies within 21% of measurement; compounds' are untested."}, "notes": ["The surface stress is rough: in our test on one face of a metal, it went from 0.8 to 1.9 N/m with the mesh and the thickness.", "The cut breaks 14.2 Sc–Si (3.06 to 3.16 Å), 12.2 Rh–Si (2.42 to 2.48 Å), 5.1 Sc–Rh (3.03 Å) and 4.1 Si–Si (2.56 Å) bonds per nm², for the two new faces together.", "The slab's two sides differ, so its energy and stress are their means, and any pair of numbers is in the order of the terminations.", "The slab is bare and stoichiometric. A learned potential (PET-OMat) chose its cut and starting positions, from which r²SCAN relaxed it, with its middle held. A reconstruction may have been missed, and no other thickness was tried."], "caution": "Some of these results are doubtful; see the notes after them.", "values": {"mean_surface_energy_J_per_m2": 1.44, "work_function_eV": [4.03, 4.7], "mean_tensile_surface_stress_averaged_over_directions_N_per_m": 1.8, "outer_atoms_move_out_from_slab_middle_A": [{"Sc": -0.38}, {"Si": -0.38}]}, "structure": {"cell": {"a": 7.528, "c": 19.627}, "sites": [["Sc", "6b", 0, 0, 0], ["Rh", "18e", 0.3227, 0, 0.25], ["Si", "6a", 0, 0, 0.25], ["Si", "36f", 0.0115, 0.2016, 0.1366]], "relaxed_in": "r²SCAN", "starting_structure": "a measured one from the Crystallography Open Database", "slab": {"atoms": 88, "thickness_A": 13.0, "surface_cell": {"a": 7.85, "b": 13.04, "gamma": 73.9}}}, "ground_state": {"method": "r²SCAN", "program": "dft", "energy_above_hull_meV_per_atom": 2, "magnetic_order": "none"}, "notes_on_the_results": {"notes": ["Relaxing forms new Rh–Si bonds of 2.43 Å in place of severed ones.", "It moves Si atoms by up to 1.3 Å, so the values are of a face that has rearranged, and may no longer end as it was cut.", "Another cut of this face gives 1.49 J/m², as the mean of its two sides."]}, "run_times": {"this_property": ["The learned potential PET-OMat, first guess at the structure, which DFT may not use (22 atoms): 9 s on 4 vCPUs (AMD EPYC).", "The learned potential PET-OMat, screening and relaxations of candidate slabs, 3 runs (at most 112 atoms): from 91 s (1 face) to 8.0 min (14 faces) on 16 vCPUs, summing to 11 min.", "r²SCAN relaxation in a fixed cell, 7 runs (cell with vacuum): from 34 s (44 atoms, 25 k-points, 5 steps) to 4.0 min (88 atoms, 15 k-points, 7 steps) on 16 vCPUs (AMD EPYC), summing to 15 min.", "r²SCAN single point, 12 runs: from 38 s (44 atoms, 64 k-points, cell with vacuum) to 5.2 min (88 atoms, 35 k-points, cell with vacuum) on 16 vCPUs (AMD EPYC), summing to 28 min.", "Together these used 14 vCPU-hours.", "These runs were for 7 cuts of its faces together."]}}